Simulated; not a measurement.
{"formula": "LaCuPO", "space_group": "P4/nmm", "property": "orbital make-up of the electronic states", "method": {"name": "r²SCAN, with Löwdin's projections of the states", "program": "our DFT code", "known_error": "In our tests on 61 crystals, our DFT code and VASP agreed within 0.05 eV on a centre and 1 point on a share nine times in ten, but another choice of orbitals often changes a share by 10 to 60% of itself, and typically moves a centre by 0.1 eV, or by 0.3 for an early metal's d and 0.7 for a metal's p."}, "notes": ["Our DFT code projects the states on free atoms' orbitals, made orthogonal by Löwdin's method, and our own script averages over energy, so counts and shares are approximate.", "A shell's centre is the mean energy of the middle 80% of its filled states, over all its element's atoms, and its marks are the means around their 10% and 90% points. Its count includes its share of the bonds, so a formally empty shell has one too.", "What a shell has below the lowest energy that is counted, as in the 2s bands of N, O and F, is left out, so its count can be short.", "Energies are from the Fermi level, and states are counted down to −12 eV. A shell may have gaps between its marks, so its centre is a mean and needn't be a level. Weight in a distant band can pull a mark far out, and the centre too.", "Densities of states are of both spins, and are converged to about 5%, except beside narrow peaks and in dips. Those at the Fermi level are averaged over about 0.1 eV, so beside a steep edge they take in its tail.", "The rest of the states lies in shells that aren't named, such as most elements' outer s, or in no orbital, as between the atoms. Most metals' empty p shells aren't projected on, so their neighbours' counts and shares take in part of that weight.", "The d shell of La is wide enough to take in part of the neighbours' states, so its weight in the filled states and at the Fermi level can be too high.", "The f shell of La is empty in the free atom, so its count is mixed in from other states, and its weight in the filled states and at the Fermi level depends much on the projection.", "The remaining notes are on the crystal's structure and ground state.", "r²SCAN binds monovalent Cu in oxides too weakly against divalent Cu and the metal, by about 0.1 eV for each Cu atom in our test against measurement. So it makes Cu₂O unstable against CuO and Cu, though the real one is stable."], "values": {"filled_shells": {"La 5d": {"electrons_per_atom": 1.4, "centre_eV": -3.74, "lower_mark_eV": -6.4, "upper_mark_eV": -1.5}, "La 4f": {"electrons_per_atom": 0.2, "centre_eV": -2.7, "lower_mark_eV": -4.1, "upper_mark_eV": -0.5}, "Cu 3d": {"electrons_per_atom": 9.6, "centre_eV": -3.41, "lower_mark_eV": -4.6, "upper_mark_eV": -1.9}, "P 3p": {"electrons_per_atom": 4.0, "centre_eV": -3.06, "lower_mark_eV": -5.4, "upper_mark_eV": -0.4}, "O 2p": {"electrons_per_atom": 4.7, "centre_eV": -3.41, "lower_mark_eV": -4.3, "upper_mark_eV": -2.5}}, "states_at_the_fermi_level_per_eV_per_atom": 0.36, "mean_states_per_eV_per_atom_in_ranges_from_the_fermi_level": {"−1.5 to 0 eV": 0.36, "−0.3 to 0 eV": 0.47, "0 to 0.3 eV": 0.32, "0 to 1.5 eV": 0.17}, "shares_at_the_fermi_level_percent": {"P 3p": 59, "Cu 3d": 22, "La 5d": 7, "La 4f": 3, "O 2p": 2, "the rest": 6}, "states_at_the_fermi_level_per_eV_per_atom_of_its_element": {"La 5d": 0.095, "La 4f": 0.043, "Cu 3d": 0.32, "P 3p": 0.85, "O 2p": 0.035}}, "structure": {"origin_choice": 2, "cell": {"a": 4.033, "c": 8.398}, "sites": [["La", "2c", 0.25, 0.25, 0.3519], ["Cu", "2a", 0.75, 0.25, 0], ["P", "2c", 0.25, 0.25, 0.8586], ["O", "2b", 0.75, 0.25, 0.5]], "relaxed_in": "r²SCAN", "starting_structure": "a calculated one from the Alexandria database"}, "ground_state": {"method": "r²SCAN", "program": "our DFT code", "energy_above_hull_meV_per_atom": 30, "magnetic_order": "none"}, "notes_on_the_results": {"notes": ["Within 1.5 eV of the Fermi level the density of states, per eV and atom and averaged over about 0.1 eV, is highest (0.51) at −0.25 eV. Unaveraged, it is under 0.002, as in a gap or a very light band, from about +1.03 to +1.58 eV."]}, "run_times": {"this_property": ["Our DFT code, r²SCAN single point with density of states (8 atoms, 405 k-points, 2,048-point k-mesh for the density of states): 14 s on 16 vCPUs (AMD EPYC)."]}}